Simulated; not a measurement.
{"formula": "KO3", "space_group": "I4/mcm", "property": "phonon spectrum", "method": {"name": "harmonic phonons by finite displacements in r²SCAN", "program": "The DFT code for the forces and phonopy 4.13 for the interpolation, with our own scripts for the force constants and sums", "known_error": "In our tests of r²SCAN on magnetic insulators, mostly with a U, the highest optical frequency at Γ, without any longitudinal shift, was typically 1% from the measured one and at worst 35% (17 crystals), and the entropy, which lacks the spins' part, up to 22% too low (4)."}, "notes": ["The force constants are from frozen waves at 4 distinct wavevectors, on a superlattice that is at least 14 Å across.", "The LO–TO splitting is from Born charges and ε∞ found by perturbation theory with PBEsol, on the crystal as relaxed in PBEsol, so the longitudinal modes and the highest frequency are less sure than the rest.", "The sums over the modes are given whether or not the crystal survives to each temperature, and leave out anharmonicity, thermal expansion and the spins' part.", "An instability between the calculated wavevectors could be missed, as could a weak one to a uniform strain.", "The Debye temperature is that of a Debye spectrum with the same mean frequency, and can lie far from the usual one, which rests on the sound waves.", "The dispersion's lines are in the reciprocal axes of the conventional cell, and run from Γ up to the wave that doubles the primitive cell. A point with * is interpolated, which is least sure for the lowest branches, and can make a real mode imaginary. At ζ = 0 the longitudinal modes have their shift for that direction.", "Wavevectors q are in the reciprocal axes of the conventional cell. After ≡ comes the shortest equivalent one.", "The remaining notes are on the crystal's structure and ground state.", "Where the moments lie on non-metals, the gap in r²SCAN can be far narrower than a hybrid functional's.", "r²SCAN can choose the wrong magnetic order, or give one to a crystal that really has none."], "values": {"has_imaginary_modes": false, "highest_frequency_cm-1": 1084, "optical_frequencies_at_gamma_cm-1": [67, 67, 70, 90, 92, 93, 93, 98, 105, 105, 108, 108, 113, 118, 125, 125, 126, 132, 132, 138, 138, 147, 147, 166, 178, 178, 180, 180, 182, 185, 185, 192, 193, 645, 645, 648, 648, 871, 874, 887, 887, 1076, 1079, 1079, 1084], "frequencies_at_zone_boundary_cm-1": {"q = (1/2, 1/2, 0)": [43, 53, 64, 65, 67, 71, 79, 82, 93, 94, 98, 99, 103, 103, 105, 106, 114, 118, 122, 130, 135, 146, 154, 157, 158, 159, 165, 172, 173, 175, 179, 184, 186, 189, 191, 196, 646, 646, 646, 651, 864, 879, 887, 930, 1077, 1079, 1079, 1082], "q = (0, 0, 1) ≡ (1, 0, 0)": [44, 44, 51, 56, 56, 66, 82, 93, 94, 96, 96, 96, 98, 98, 98, 101, 101, 128, 128, 145, 145, 145, 150, 156, 165, 165, 170, 174, 174, 176, 180, 183, 185, 185, 189, 204, 645, 645, 645, 653, 856, 881, 881, 939, 1078, 1079, 1079, 1081], "q = (1/2, 0, 1/2)": [52, 52, 62, 62, 69, 69, 82, 82, 86, 86, 101, 101, 112, 112, 115, 115, 118, 118, 127, 127, 140, 140, 148, 148, 155, 155, 162, 162, 175, 175, 180, 180, 186, 186, 210, 210, 645, 645, 648, 648, 873, 873, 900, 900, 1078, 1078, 1080, 1080]}, "dispersion_cm-1": {"(ζ, 0, 0)": {"ζ = 0": [0, 0, 0, 67, 67, 70, 90, 92, 93, 93, 98, 105, 105, 108, 108, 113, 118, 125, 126, 132, 132, 138, 138, 143, 147, 150, 166, 178, 178, 180, 180, 182, 185, 192, 193, 212, 645, 648, 648, 648, 871, 874, 887, 922, 1076, 1079, 1079, 1084], "ζ = 1/2*": [34, 35, 61, 62, 67, 78, 79, 84, 85, 93, 94, 95, 99, 99, 104, 108, 113, 127, 135, 137, 138, 143, 152, 153, 154, 158, 159, 174, 177, 179, 179, 182, 182, 192, 198, 201, 645, 645, 646, 651, 866, 875, 885, 932, 1077, 1079, 1079, 1082], "ζ = 1": [44, 44, 51, 56, 56, 66, 82, 93, 94, 96, 96, 96, 98, 98, 98, 101, 101, 128, 128, 145, 145, 145, 150, 156, 165, 165, 170, 174, 174, 176, 180, 183, 185, 185, 189, 204, 645, 645, 645, 653, 856, 881, 881, 939, 1078, 1079, 1079, 1081]}, "(ζ, ζ, 0)": {"ζ = 0": [0, 0, 0, 67, 67, 70, 90, 92, 93, 93, 98, 105, 105, 108, 108, 113, 118, 125, 126, 132, 132, 138, 138, 143, 147, 150, 166, 178, 178, 180, 180, 182, 185, 192, 193, 212, 645, 648, 648, 648, 871, 874, 887, 922, 1076, 1079, 1079, 1084], "ζ = 1/4*": [25, 34, 54, 62, 70, 72, 82, 85, 89, 95, 96, 96, 102, 103, 110, 113, 119, 121, 131, 133, 138, 142, 147, 147, 149, 156, 163, 174, 178, 179, 180, 181, 183, 192, 195, 204, 645, 646, 648, 650, 868, 875, 888, 926, 1076, 1079, 1079, 1083], "ζ = 1/2": [43, 53, 64, 65, 67, 71, 79, 82, 93, 94, 98, 99, 103, 103, 105, 106, 114, 118, 122, 130, 135, 146, 154, 157, 158, 159, 165, 172, 173, 175, 179, 184, 186, 189, 191, 196, 646, 646, 646, 651, 864, 879, 887, 930, 1077, 1079, 1079, 1082]}, "(0, 0, ζ)": {"ζ = 0": [0, 0, 0, 67, 67, 70, 92, 93, 93, 93, 98, 105, 105, 108, 108, 114, 118, 125, 125, 126, 132, 132, 138, 138, 147, 147, 166, 178, 178, 180, 180, 185, 185, 192, 193, 241, 645, 645, 648, 648, 871, 874, 887, 887, 1076, 1079, 1079, 1084], "ζ = 1/2*": [34, 34, 65, 65, 70, 78, 82, 82, 90, 91, 92, 106, 106, 107, 110, 118, 118, 122, 122, 128, 139, 144, 144, 149, 153, 158, 158, 167, 173, 173, 180, 183, 184, 184, 196, 236, 646, 646, 646, 650, 862, 884, 884, 906, 1078, 1080, 1080, 1081], "ζ = 1": [44, 44, 51, 56, 56, 66, 82, 93, 94, 96, 96, 96, 98, 98, 98, 101, 101, 128, 128, 145, 145, 145, 150, 156, 165, 165, 170, 174, 174, 176, 180, 183, 185, 185, 189, 204, 645, 645, 645, 653, 856, 881, 881, 939, 1078, 1079, 1079, 1081]}}, "density_of_states": {"bin_width_cm-1": 100, "percent_of_modes": [25, 47, 2, 0, 0, 0, 8, 0, 6, 2, 8]}, "mean_frequency_cm-1": 312, "mean_frequency_by_element_cm-1": {"K": 120, "O": 376}, "debye_temperature_of_the_mean_frequency_K": 599, "widest_gap_cm-1": 404, "branch_groups": [{"branches": 36, "range_cm-1": [0, 241], "kinetic_energy_percent": {"O": 67, "K": 33}}, {"branches": 4, "range_cm-1": [645, 653], "kinetic_energy_percent": {"O": 100}}, {"branches": 4, "range_cm-1": [856, 939], "kinetic_energy_percent": {"O": 100}}, {"branches": 4, "range_cm-1": [1076, 1084], "kinetic_energy_percent": {"O": 100}}], "zero_point_energy_meV_per_atom": 58.1, "vibrational_free_energy_meV_per_atom": {"50 K": 57, "100 K": 53, "200 K": 35, "298 K": 8, "600 K": -113, "1000 K": -329}, "vibrational_entropy_J_per_K_mol_atoms": {"50 K": 4.0, "100 K": 11.7, "200 K": 22.9, "298 K": 30.5, "600 K": 45.5, "1000 K": 57.6}, "isochoric_heat_capacity_J_per_K_mol_atoms": {"50 K": 7.7, "100 K": 14.2, "200 K": 18.0, "298 K": 19.9, "600 K": 22.9, "1000 K": 24.1}, "isochoric_specific_heat_at_298_K_J_per_g_K": 0.914, "mean_on_site_force_constant_N_per_m": {"K": 38, "O": 260}, "rms_displacement_along_one_axis_at_298_K_Å": {"K": 0.159, "O": 0.188}, "rms_displacement_along_one_axis_at_0_K_Å": {"K": 0.066, "O": 0.084}, "rms_displacement_by_axis_at_298_K_Å": {"K": {"c": 0.141, "perpendicular to c": 0.167}, "O": {"c": 0.229, "perpendicular to c": 0.163}}}, "structure": {"cell": {"a": 8.614, "c": 7.066}, "sites": [["K", "4a", 0, 0, 0.25], ["K", "4b", 0, 0.5, 0.25], ["O", "8h", 0.22, 0.72, 0], ["O", "16k", 0.0665, 0.7507, 0]], "relaxed_in": "r²SCAN", "starting_structure": "a measured one from the Crystallography Open Database"}, "ground_state": {"method": "r²SCAN", "program": "dft", "energy_above_hull_meV_per_atom": 45, "magnetic_order": "antiferromagnetic"}, "notes_on_the_results": {"notes": ["The optical frequencies at Γ are without the shift of the longitudinal modes, which takes none above the highest.", "The zone's boundary is listed only where a wave doubles the cell. The softest mode there has 68% of its kinetic energy on O and 32% on K, and moves the atoms mostly along c. O moves furthest.", "The forces are those of its calculated antiferromagnetic order at 0 K."]}, "run_times": {"this_property": ["r²SCAN single point, 36 runs (spin-polarised): from 12 s (16 atoms, 128 k-points) to 66 s (32 atoms, 64 k-points) on 16 vCPUs, summing to 20 min.", "PBEsol single point, 2 runs (16 atoms, spin-polarised): 9 s (32 k-points) and 11 s (192 k-points) on 4 vCPUs.", "PBEsol relaxation (16 atoms, 32 k-points, spin-polarised, 6 steps): 9 s on 4 vCPUs (Intel Xeon 6975P-C).", "PBEsol single point with band energies, 3 runs (16 atoms, 192 k-points, spin-polarised): from 14 s (bands at 12 k-points) to 51 s (bands at 54 k-points) on 4 vCPUs, summing to 81 s.", "PBEsol DFPT permittivity and Born charges with their ground state (16 atoms, 96 k-points, 384-point k-mesh for the field's response in a reduced basis, 640-point k-mesh for the sum of the electric susceptibility, spin-polarised): 97 s on one H100 GPU.", "phonopy, phonon spectrum and thermal properties from given force constants (16 atoms): 5 s on 4 vCPUs (AMD EPYC).", "phonopy, phonon density of states from given force constants (16 atoms): 3 s on 4 vCPUs (AMD EPYC).", "phonopy, phonon dispersion from given force constants (16 atoms): 1 s on 4 vCPUs (AMD EPYC).", "Together these used 5.4 vCPU-hours and 97 s of an H100."]}}